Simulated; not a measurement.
{"formula": "Sn2O3", "space_group": "R-3", "property": "shifts of the vibrations at Γ with pressure", "method": {"name": "harmonic modes at Γ, from force constants by displacements in r²SCAN+rVV10, in cells with 2% less and more volume, with the shape and atoms relaxed", "program": "The DFT code, with our own scripts for the modes and their slopes", "known_error": "In our tests on 14 insulators without moments, half of 62 measured slopes, all under 10 cm⁻¹ per GPa, were met within 0.4, and nine in ten within 1.1."}, "notes": ["A Grüneisen parameter is −d ln ν/d ln V, and a slope is that times the frequency over the bulk modulus, both at zero pressure and 0 K.", "In our tests, two codes' Grüneisen parameters differed by up to 0.15 for lines above 170 cm⁻¹, and mostly by up to 0.4 for those from 90 to 150, and none under 90 was compared. For a line near 90 cm⁻¹ that pressure softens fast, they were −5.9 and −4.4.", "Polar modes are taken at their transverse frequencies.", "The values leave out spin–orbit coupling.", "The remaining notes are on the crystal's structure and ground state.", "The gap in r²SCAN+rVV10 is typically 20 to 30% too narrow, by our tests."], "caution": "The crystal's structure or ground state is in some doubt; see the notes after the results.", "values": {"highest_mode_slope_cm-1_per_GPa": 5.0, "highest_mode_gruneisen_parameter": 0.18, "least_gruneisen_parameter_of_modes_from_50_cm-1": -0.2, "modes": [{"frequency_cm-1": 117, "symmetry": "Eg", "allowed_in": "Raman", "gruneisen_parameter": 0.3, "slope_cm-1_per_GPa": 1.3, "kinetic_energy_and_motion": "Sn 97%"}, {"frequency_cm-1": 123, "symmetry": "Ag", "allowed_in": "Raman", "gruneisen_parameter": -0.2, "slope_cm-1_per_GPa": -0.8, "kinetic_energy_and_motion": "Sn 94%"}, {"frequency_cm-1": 162, "symmetry": "Ag", "allowed_in": "Raman", "gruneisen_parameter": 0.2, "slope_cm-1_per_GPa": 1.2, "kinetic_energy_and_motion": "Sn 98%"}, {"frequency_cm-1": 169, "symmetry": "Au", "allowed_in": "infrared", "gruneisen_parameter": -0.1, "slope_cm-1_per_GPa": -0.8, "kinetic_energy_and_motion": "Sn 71%, O 29%"}, {"frequency_cm-1": 169, "symmetry": "Eu", "allowed_in": "infrared", "gruneisen_parameter": 0.1, "slope_cm-1_per_GPa": 0.8, "kinetic_energy_and_motion": "Sn 93%"}, {"frequency_cm-1": 199, "symmetry": "Eg", "allowed_in": "Raman", "gruneisen_parameter": -0.06, "slope_cm-1_per_GPa": -0.5, "kinetic_energy_and_motion": "O 80%, Sn 20%"}, {"frequency_cm-1": 283, "symmetry": "Eu", "allowed_in": "infrared", "gruneisen_parameter": 0.03, "slope_cm-1_per_GPa": 0.4, "kinetic_energy_and_motion": "O 88%"}, {"frequency_cm-1": 290, "symmetry": "Eg", "allowed_in": "Raman", "gruneisen_parameter": 0.08, "slope_cm-1_per_GPa": 1.0, "kinetic_energy_and_motion": "Sn 79%, O 21%"}, {"frequency_cm-1": 313, "symmetry": "Au", "allowed_in": "infrared", "gruneisen_parameter": 0.02, "slope_cm-1_per_GPa": 0.2, "kinetic_energy_and_motion": "O 67%, Sn 33%"}, {"frequency_cm-1": 341, "symmetry": "Ag", "allowed_in": "Raman", "gruneisen_parameter": -0.04, "slope_cm-1_per_GPa": -0.6, "kinetic_energy_and_motion": "O 100%"}, {"frequency_cm-1": 459, "symmetry": "Eg", "allowed_in": "Raman", "gruneisen_parameter": 0.2, "slope_cm-1_per_GPa": 3.8, "kinetic_energy_and_motion": "O 99%; stretches Sn–O"}, {"frequency_cm-1": 466, "symmetry": "Eu", "allowed_in": "infrared", "gruneisen_parameter": 0.28, "slope_cm-1_per_GPa": 5.6, "kinetic_energy_and_motion": "O 97%; stretches Sn–O"}, {"frequency_cm-1": 501, "symmetry": "Eu", "allowed_in": "infrared", "gruneisen_parameter": 0.21, "slope_cm-1_per_GPa": 4.5, "kinetic_energy_and_motion": "O 91%; stretches Sn–O"}, {"frequency_cm-1": 525, "symmetry": "Ag", "allowed_in": "Raman", "gruneisen_parameter": 0.21, "slope_cm-1_per_GPa": 4.7, "kinetic_energy_and_motion": "O 94%; stretches Sn–O"}, {"frequency_cm-1": 541, "symmetry": "Au", "allowed_in": "infrared", "gruneisen_parameter": -0.15, "slope_cm-1_per_GPa": -3.4, "kinetic_energy_and_motion": "O 86%; stretches Sn–O"}, {"frequency_cm-1": 584, "symmetry": "Au", "allowed_in": "infrared", "gruneisen_parameter": 0.16, "slope_cm-1_per_GPa": 3.9, "kinetic_energy_and_motion": "O 100%; stretches Sn–O"}, {"frequency_cm-1": 594, "symmetry": "Eg", "allowed_in": "Raman", "gruneisen_parameter": 0.2, "slope_cm-1_per_GPa": 5.1, "kinetic_energy_and_motion": "O 96%; stretches Sn–O"}, {"frequency_cm-1": 653, "symmetry": "Ag", "allowed_in": "Raman", "gruneisen_parameter": 0.18, "slope_cm-1_per_GPa": 5.0, "kinetic_energy_and_motion": "O 98%; stretches Sn–O"}], "bulk_modulus_GPa": 24, "percent_change_of_axes_for_1_percent_of_volume": {"a": 0.05, "c": 0.89}}, "structure": {"cell": {"a": 5.314, "c": 20.602}, "sites": [["Sn", "6c", 0, 0, 0.1072], ["Sn", "6c", 0, 0, 0.3331], ["O", "18f", 0.0009, 0.3472, 0.0541]], "relaxed_in": "r²SCAN+rVV10", "starting_structure": "a calculated one from the Open Quantum Materials Database"}, "ground_state": {"method": "r²SCAN+rVV10", "program": "dft", "energy_above_hull_meV_per_atom": 85, "magnetic_order": "none"}, "notes_on_the_results": {"notes": ["A separate calculation of its harmonic spectrum, by frozen waves, found no imaginary mode at its own wavevectors.", "The remaining notes are on the crystal's structure and ground state.", "Only estimates put some other structures of this formula higher, so one may still be lower. They rest partly on a stored DFT result in the DFT code's r²SCAN, shifted by a fit to the scale of the DFT code's r²SCAN+rVV10, and partly on a structure that a learned potential relaxed, and DFT didn't."]}, "run_times": {"this_property": ["r²SCAN+rVV10 relaxation in a fixed cell, 5 runs (10 atoms, 245 k-points): from 6 s (2 steps) to 14 s (4 steps) on 16 vCPUs, summing to 46 s.", "r²SCAN+rVV10 finite-difference Γ-point phonons with their ground state, 3 runs (10 atoms, 81 k-points): 30 to 37 s each on 16 vCPUs (AMD EPYC), summing to 1.7 min.", "Together these used 39 vCPU-minutes."]}}